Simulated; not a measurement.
{"formula": "K2SnO2", "space_group": "P2_12_12_1", "property": "Bader charges", "method": {"name": "r²SCAN, with Bader's analysis of the density", "program": "our DFT code", "known_error": "In our tests on over 100 crystals, our DFT code's and VASP's mean charges of an element differed by 0.01 e in the median, and by about 0.3 e at most, in perchlorates, where our DFT code's match a calculation with all the electrons."}, "notes": ["A Bader charge is not an oxidation state: in a salt it's usually smaller, and in an alloy it also counts how the atoms share the space.", "Our own script averages the atoms' charges, and gives any maximum of the density on a bond between two like atoms of a non-metal or metalloid to those atoms.", "The values leave out spin–orbit coupling.", "The remaining notes are on the crystal's structure and ground state.", "The gap in r²SCAN is typically 20 to 30% too narrow, by our tests."], "structure": {"cell": {"a": 5.574, "b": 7.226, "c": 10.799}, "sites": [["K", "4a", -0.0007, 0.1367, 0.2372], ["K", "4a", 0.0068, 0.1129, 0.9176], ["Sn", "4a", 0.0092, 0.608, 0.94], ["O", "4a", 0.0132, 0.4091, 0.0694], ["O", "4a", 0.1308, 0.3159, 0.4487]], "relaxed_in": "r²SCAN", "starting_structure": "a calculated one from the Materials Cloud three-dimensional crystals database, as copied in the data set Massive Atomic Diversity"}, "values": {"mean_charges_e": {"K": 0.81, "Sn": 1.14, "O": -1.38}, "mean_basin_volumes_Å3": {"K": 21.1, "Sn": 31.0, "O": 17.7}}, "ground_state": {"method": "r²SCAN", "program": "our DFT code", "energy_above_hull_meV_per_atom": 0, "magnetic_order": "none"}, "run_times": {"this_property": ["Our DFT code, r²SCAN single point with Bader charges (20 atoms, 96 k-points): 37 s on 4 vCPUs (AMD EPYC)."]}}